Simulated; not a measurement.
{"formula": "MgSc2SnO6", "space_group": "R3", "property": "surface energy and band edges", "of": {"face": "(1 0 -1 4)", "terminations": ["half a plane of O, with 2 O at 0.85 Å and MgSn at 1.16 Å beneath it as cut", "half a plane of O, with 2 O at 0.80 Å and 2 Sc at 1.18 Å beneath it as cut"]}, "method": {"name": "r²SCAN on a slab", "program": "dft"}, "notes": ["The cut leaves half of one plane on each side, and a face that ends in a whole plane can have very different values.", "The cut breaks 9.8 Sc–O (2.07 to 2.21 Å), 7.3 Mg–O (2.06 to 2.19 Å) and 2.4 Sn–O (2.13 Å) bonds per nm², for the two new faces together.", "The slab's two sides differ, so its energy and stress are their means, and any pair of numbers is in the order of the terminations.", "The slab is bare and stoichiometric. A learned potential (PET-OMat) chose its cut.", "The values leave out spin–orbit coupling.", "The remaining notes are on the crystal's structure and ground state.", "The gap in r²SCAN is typically 20 to 30% too narrow, by our tests."], "caution": "Some of these results are doubtful; see the notes after them.", "values": {"mean_surface_energy_J_per_m2": null, "ionisation_energy_eV": null, "electron_affinity_eV": null}, "structure": {"cell": {"a": 5.295, "c": 14.203}, "sites": [["Mg", "3a", 0, 0, 0], ["Sc", "3a", 0, 0, 0.2128], ["Sc", "3a", 0, 0, 0.7119], ["Sn", "3a", 0, 0, 0.5037], ["O", "9b", 0.0024, 0.704, 0.6043], ["O", "9b", 0.009, 0.3074, 0.1055]], "relaxed_in": "r²SCAN", "starting_structure": "a calculated one from the Alexandria database", "slab": {"atoms": 60, "thickness_A": 16.8, "surface_cell": {"a": 5.29, "b": 7.73, "gamma": 90.0}}}, "ground_state": {"method": "r²SCAN", "program": "dft", "energy_above_hull_meV_per_atom": 41, "magnetic_order": "none"}, "notes_on_the_results": {"notes": ["As cut, the slab has an electric field inside, from a polar cut or from charge that passes between its sides, and it wasn't relaxed. Another termination of this face needn't have one. Such a field tilts a slab's levels, and makes its energy depend on its thickness. So its figures are unreliable, and none is given as a value."], "on_the_method": {"known_error": "None applies, since it gives no value."}}, "run_times": {"this_property": ["The learned potential PET-OMat, first guess at the structure, which DFT may not use (10 atoms): 8 s on 4 vCPUs (Intel Xeon).", "The learned potential PET-OMat, screening and relaxations of candidate slabs, 6 runs (at most 128 atoms): from 1.7 min (1 face) to 8.1 min (14 faces) on 16 vCPUs (AMD EPYC), summing to 20 min.", "r²SCAN single point, 18 runs: from 18 s (50 atoms, 16 k-points, cell with vacuum) to 5.3 min (90 atoms, 55 k-points, cell with vacuum) on 16 vCPUs (Intel Xeon), summing to 28 min.", "r²SCAN single point, 7 runs: from 14 s (10 atoms, 96 k-points) to 49 s (40 atoms, 6 k-points, cell with vacuum) on 4 vCPUs (Intel Xeon), summing to 2.3 min.", "r²SCAN relaxation in a fixed cell, 2 runs (9 k-points, cell with vacuum): 50 s (40 atoms, 8 steps) and 62 s (60 atoms, 6 steps) on 16 vCPUs (Intel Xeon).", "r²SCAN single point with band energies (60 atoms, 12 k-points, bands at 29 k-points, cell with vacuum): 94 s on 16 vCPUs (Intel Xeon).", "r²SCAN single point with band energies (10 atoms, 4×4×4 k-mesh, bands at 1 k-point): 7 s on 4 vCPUs (Intel Xeon).", "HSE06 single point with band energies (10 atoms, 4×4×4 k-mesh, bands at 2 k-points): 17 s on 16 vCPUs (AMD EPYC).", "HSE06 single point (40 atoms, 6 k-points, cell with vacuum): 56 s on 16 vCPUs (AMD EPYC).", "Together these used 14 vCPU-hours.", "These runs were for 7 cuts of its faces together."]}}